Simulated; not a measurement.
{"formula": "Cs2ZrAs2O6", "space_group": "P-3m1", "property": "band gap", "method": {"name": "HSE06, without phonons or spin–orbit coupling, but for the values that name the coupling", "program": "dft", "known_error": "In our tests on crystals other than halides to which it gave 4 to 6 eV, HSE06 missed 14 measured band gaps by 0.4 eV on average, nearly always too narrow, and 28 edges of absorption by as much, either way."}, "notes": ["HSE06's band edges were sought on its k-mesh, at points where the ground state's bands lie at or near their edges, and where its own levels pointed to a narrower gap. So a place that symmetry doesn't fix is usually taken from those bands, and is only rough.", "Coordinates of k are in the reciprocal axes of the conventional cell."], "structure": {"cell": {"a": 5.729, "c": 7.246}, "sites": [["Cs", "2d", "1/3", "2/3", 0.3922], ["Zr", "1a", 0, 0, 0], ["As", "2d", "1/3", "2/3", 0.9323], ["O", "6i", 0.1727, 0.8273, 0.8229]], "relaxed_in": "r²SCAN", "starting_structure": "a calculated one, made by putting other elements into a structure from the Materials Project or the Crystallography Open Database and relaxing it with the learned potential PET-OMat"}, "values": {"band_gap_eV": 4.38, "gap_type": "indirect", "valence_top_at": "near k = (0.44, 0.11, 0.5)", "conduction_bottom_at": "Γ", "least_direct_gap_eV": 4.55, "least_direct_gap_at": "L", "band_gap_with_spin_orbit_eV": 4.38}, "ground_state": {"method": "r²SCAN", "program": "dft", "energy_above_hull_meV_per_atom": 28, "band_gap_eV": 3.51, "magnetic_order": "none"}, "notes_on_the_results": {"notes": ["Spin–orbit coupling doesn't change the gap in r²SCAN on this structure, and so is taken not to change HSE06's."]}, "run_times": {"this_property": ["HSE06 single point with band energies (11 atoms, 36 k-points, bands at 4 k-points): 12 s on 16 vCPUs (AMD EPYC).", "r²SCAN+SOC single point with band energies (11 atoms, 4×4×4 k-mesh, with a search for the band edges over many further k-points): 6 s on 16 vCPUs (Intel Xeon).", "Together these used 4.8 vCPU-minutes.", "Of these, the runs added for a study of the band edges with spin–orbit coupling (methods run: r²SCAN+SOC) used 96 vCPU-seconds.", "A calculation may also rest on runs that weren't added for it."]}}